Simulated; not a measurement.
{"formula": "Co8RuS8", "space_group": "Fm-3m", "property": "relaxed structure and formation energy", "method": {"name": "r²SCAN", "program": "dft", "known_error": "On magnetic metals in our tests, it missed measured formation enthalpies by 0.08 eV per atom and volumes by 2% on average. Its competing phases and elements may have used any of our builds. Put on one zero, their energies agreed within 0.13 meV per atom in nine of ten, but about one magnetic run in fifty ended in another state."}, "notes": ["A learned potential took the relaxation's first steps, and DFT finished it. No distortion of lower symmetry was looked for, except any that an order of spins or orbitals brings, so the crystal may be unstable against one.", "The hull is built from a list of measured and predicted phases of these elements, in the same method. Most of those were relaxed by a learned potential and then loosely by DFT, which in a few left the potential's cell as it was.", "In our tests the cohesive energies of 22 transition metals missed by 0.4 eV per atom on average, and a compound carries its elements' errors in proportion.", "The states at the Fermi level are averaged over about 0.1 eV.", "A label such as S1 counts that element's sites, in the structure's order.", "Our list of phases has no other structure of this formula, so none was compared.", "r²SCAN puts the magnetic metals Cr, Fe and Co too low in energy beside many of their compounds, so this crystal's energy above the hull may be too high."], "caution": "Some of these results are doubtful; see the notes after them.", "values": {"formation_energy_eV_per_atom": -0.467, "energy_above_hull_meV_per_atom": 17, "cohesive_energy_eV_per_atom": 4.45, "band_gap_eV": 0.0, "states_at_fermi_level_per_eV_per_atom": 0.33, "unenhanced_sommerfeld_coefficient_mJ_per_K2_per_mol_of_atoms": 0.77, "density_g_per_cm3": 5.8, "volume_Å3_per_atom": 13.95, "magnetic_order": "antiferromagnetic", "kind_of_order_is_decided_in_this_method": true, "net_moment_μB_per_formula_unit": 0.0, "dimensions_of_bonding": 3, "is_polar": false, "nearest_neighbours_Å": {"Co–S": 2.12, "Ru–S": 2.36}, "neighbours": {"Co": "4 S (1 at 2.12 and 3 at 2.18 Å) and 3 Co at 2.46 Å [CoS₄ tetrahedron]", "Ru": "6 S at 2.36 Å [RuS₆ octahedron]", "S1": "4 Co at 2.12 Å", "S2": "4 Co at 2.18 Å and 1 Ru at 2.36 Å"}, "lowest_mixture_of_other_formulas": [{"formula": "CoS", "space_group": "F-43m", "share_of_atoms": 0.706, "formation_energy_eV_per_atom": -0.51, "structure_is_from": "our own calculations"}, {"formula": "RuS2", "space_group": "Pa-3", "share_of_atoms": 0.176, "formation_energy_eV_per_atom": -0.703, "structure_is_from": "the Materials Project"}, {"formula": "Co", "share_of_atoms": 0.118}], "energy_above_that_mixture_meV_per_atom": 17}, "structure": {"cell": {"a": 9.826}, "sites": [["Co", "32f", 0.3748, 0.3748, 0.3748], ["Ru", "4a", 0, 0, 0], ["S", "8c", 0.25, 0.25, 0.25], ["S", "24e", 0.2403, 0, 0]], "relaxed_in": "r²SCAN", "before_relaxation": {"source": "a calculated one from the Materials Project", "space_group": "Fm-3m", "cell": {"a": 9.86}, "sites": [["Co", "32f", 0.374, 0.374, 0.374], ["Ru", "4a", 0, 0, 0], ["S", "8c", 0.25, 0.25, 0.25], ["S", "24e", 0.2404, 0, 0]]}}, "notes_on_the_results": {"notes": ["Through its 4 S, Co shares edges with 3 Co, and corners with 6 Co (Co–S–Co 106 to 109°) and 3 Ru. Through its 6 S, Ru shares corners with 24 Co.", "The formation energy is relative to ferromagnetic fcc Co (lower in r²SCAN than its usual form), hcp Ru and orthorhombic S₈.", "The relaxed crystal is itself among the listed phases, one from the Materials Project, and the Materials Project or the COD lists a sample in its space group.", "DFT often gives a metal weak moments that the real one lacks, so this one's may not be real.", "In its magnetic order, a distortion strains the crystal by up to 0.3%, which is averaged out in the structure that is given."]}, "run_times": {"relaxation_and_ground_state": ["r²SCAN single point, 9 runs (17 atoms): from 6 s (6×6×6 k-mesh, light settings) to 28 s (6×6×6 k-mesh, spin-polarised, light settings) on 4 vCPUs (AMD EPYC), summing to 2.4 min.", "r²SCAN single point, 20 runs (spin-polarised): from 11 s (17 atoms, 432 k-points) to 76 s (34 atoms, 216 k-points) on 16 vCPUs, summing to 11 min.", "r²SCAN relaxation, 10 runs: from 7 s (17 atoms, 6×6×6 k-mesh, 4 steps) to 94 s (17 atoms, 432 k-points, spin-polarised, 6 steps) on 16 vCPUs (AMD EPYC), summing to 6.9 min.", "r²SCAN single point, 7 runs (spin-polarised): from 24 s (34 atoms, 108 k-points, light settings) to 5.3 min (17 atoms, 6×6×6 k-mesh, light settings) on 16 vCPUs (AMD EPYC), summing to 13 min.", "r²SCAN single point (17 atoms, 6×6×6 k-mesh, spin-polarised, light settings): 24 s on 4 vCPUs (AMD EPYC).", "r²SCAN single point with band energies (34 atoms, 216 k-points, bands at 109 k-points, spin-polarised): 2.0 min on 16 vCPUs (AMD EPYC).", "Together these used 8.7 vCPU-hours."]}}